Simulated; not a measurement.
{"formula": "Zr2Co2In", "space_group": "P4/mbm", "property": "dilute substitutional solute", "of": {"solute": "Sn"}, "method": {"name": "r²SCAN supercell, relaxed in a fixed cell and corrected for its strain", "program": "dft", "known_error": "In pure non-magnetic metals, plain r²SCAN missed 22 measured heats of solution by 0.13 eV on average and up to 0.5, 32 changes of volume by 0.6 Å³ and up to 3.8, with transition metals' the worst, and 18 bindings with a vacancy by 0.07 eV and up to 0.2, and all three heats at saturation were 0.3 to 0.7 eV too high; no compound was checked; no magnet was checked in this functional."}, "notes": ["One atom of Sn took the place of one of In or Co or Zr in an antiferromagnetic supercell of 60 atoms that repeats every 10.2 Å, and the atoms were relaxed in the fixed cell. Each of three unlike sites was calculated.", "The remaining notes are on the crystal's structure and ground state.", "r²SCAN puts the magnetic metals Cr, Fe and Co too low in energy beside many of their compounds, so one that has been made can seem unstable, most of all where that element is among its competing phases.", "r²SCAN can give a metal moments that are too large, or that the real one lacks, and can choose the wrong order."], "structure": {"cell": {"a": 7.23, "c": 3.336}, "sites": [["Zr", "4g", 0.1738, 0.6738, 0], ["Co", "4h", 0.3826, 0.8826, 0.5], ["In", "2b", 0, 0, 0.5]], "relaxed_in": "r²SCAN", "starting_structure": "a calculated one from the Materials Project"}, "values": {"replaces": "In", "heat_of_solution_from_its_element_eV": -0.82, "chemical_potential_of_the_replaced_atom_for_that_heat_from_its_element_eV": -0.47, "heat_of_solution_at_saturation_eV": 0.02, "change_of_volume_Å3_per_solute_atom": -0.5}, "ground_state": {"method": "r²SCAN", "program": "dft", "energy_above_hull_meV_per_atom": 1, "magnetic_order": "antiferromagnetic"}, "notes_on_the_results": {"notes": ["Its heat of solution on In is −0.82 eV, counted from grey Sn (space group Fd-3m), so dissolving it gives off heat. That is for the growth of the host that favours the solute most, with a chemical potential, counted from the element at 0 K, of −0.47 eV for In, in equilibrium with solid ZrCo from the Materials Project, solid Co₂ZrIn from the Materials Project and solid Zr₅Co₂In₄ (structure by analogy). The heat would be −0.18 eV on Co and 0.90 eV on Zr, in the growth that favours each. At saturation the heat on In is 0.02 eV, with chemical potentials, counted from the elements at 0 K, of −0.84 eV for Sn and −0.47 eV for In, in equilibrium with solid Co₂ZrIn from the Materials Project and solid Co₂ZrSn from the Materials Project. With little or no cost even then, it may dissolve far beyond the dilute limit, or form a compound that isn't listed. r²SCAN puts grey tin about 0.1 eV too low beside the metal, which raises a heat that is counted from it.", "With the Sn on In, relaxing moves the nearest atoms: 4 Co by under 0.01 Å; 8 Zr by 0.01 Å inwards; 2 In by 0.03 Å outwards. The Sn stays on the site, and as nearest neighbours has 4 Co at 2.89 Å, 8 Zr at 3.14 Å and 2 In at 3.37 Å. By the cell's stress and the host's bulk modulus, each atom of Sn would shrink the crystal by 0.5 Å³, or 3% of a mean atom's volume. The Sn has next to no moment.", "On Co the Sn would change the volume by +13.9 Å³, and has 1 Co at 2.53 Å, 6 Zr at 2.85 to 2.90 Å and 2 In at 2.97 Å. On Zr it would change the volume by +0.7 Å³, and has 6 Co at 2.67 Å and 4 In at 3.23 Å.", "No site between the atoms was calculated. Each cell was relaxed again after the Sn had been pushed 0.3 Å off its place, so that no symmetry could hold it. That gained no more than 0.02 eV. A lower form may still have been missed. Zero-point motion and the entropy of vibrations are left out."]}, "run_times": {"this_property": ["Choice of a supercell: 2 s on 16 vCPUs (Intel Xeon).", "r²SCAN single point, 6 runs (spin-polarised): from 21 s (10 atoms, 882 k-points) to 6.3 min (60 atoms, 147 k-points) on 16 vCPUs, summing to 19 min.", "r²SCAN relaxation in a fixed cell, 9 runs (60 atoms, 16 k-points, spin-polarised): from 66 s (4 steps) to 4.5 min (5 steps) on 16 vCPUs, summing to 20 min.", "Together these used 11 vCPU-hours.", "Its runs, timed or not, include those on the perfect crystal, but not any shared ones behind its elements' energies and its competing phases."]}}